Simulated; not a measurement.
{"formula": "MnFeGaO4", "space_group": "Imma", "property": "lattice thermal conductivity", "of": {"temperature_K": 600}, "method": {"name": "the phonons' Boltzmann equation with three-phonon, four-phonon and isotope scattering but none by spins, and wave-like tunnelling between branches, on forces from r²SCAN+U", "program": "The DFT code, phono3py 4.13 and FourPhonon 1.3, with our own scripts for the force constants", "known_error": "In our test of r²SCAN near 300 K on 7 crystals with such strongly damped phonons, it was typically a factor of 1.4 from the measured value, and mostly too low. None of those was a metal or a magnet, or held hydrogen."}, "notes": ["The crystal is taken as perfectly ordered, and any mixing of its elements on one kind of site, as in a solid solution, would usually lower the conductivity, and greatly if their masses differ widely.", "The conductivity is a mean over directions, for the perfect lattice as it is at 0 K, whether or not that survives to this temperature.", "The force constants were fitted to the forces in 100 randomly displaced supercells, with Born charges found by perturbation theory with PBEsol+U, on the crystal as relaxed in that, with a U of 3.5 eV on Fe and 3.9 eV on Mn.", "The forces are those of the ferrimagnetic state that was calculated, at 0 K. Heat that the spins carry is left out, and so is their scattering of phonons. That scattering would lower the lattice's part, above all where the spins are disordered. In our test at 300 K, MnF₂, MnO and MnTe, and NiO and Fe₂O₃ with a U, came out at 0.7 to 1.4 times their measured conductivities, but Cr₂O₃ at 3.4 times.", "The strongest bonds set the cubic forces' share, which says little of a loosely held atom.", "The carriers' medians are weighted by the heat that each mode carries, and that of the free path needn't be the product of the other two. These medians follow whichever modes still carry the heat, so more scattering can raise them.", "Branches are counted from the lowest at each wavevector.", "The phonons' mesh has 630 wavevectors, and a listed mode's share of the heat is that of all its equivalent wavevectors together. The modes nearest Γ also stand for the longer waves that the mesh misses, so their shares, and those of the lowest frequencies, depend on the mesh.", "Tunnelling between branches is in the conductivity, and is left out of the shares of the heat and of the medians.", "An element's sites are numbered in the order in which the structure lists them.", "The heat capacity and the diffusivity too are the vibrations' alone.", "Wavevectors q are in the reciprocal axes of the conventional cell.", "The remaining notes are on the crystal's structure and ground state.", "In our tests on oxides, the gap in r²SCAN with a U missed measured ones by 0.5 eV on average, and was about as often too wide as too narrow.", "r²SCAN+U can choose the wrong magnetic order, or give one to a crystal that really has none."], "caution": "Some of these results are doubtful; see the notes after them.", "values": {"conductivity_W_per_m_K": 7.2, "conductivity_by_axis_W_per_m_K": {"a": 7.1, "b": 7.0, "c": 7.4}, "isotopically_pure_conductivity_W_per_m_K": 7.2, "conductivity_in_100_nm_grains_W_per_m_K": 4.6, "conductivity_by_axis_within_one_100_nm_grain_W_per_m_K": {"a": 4.7, "b": 4.6, "c": 4.6}, "frequency_below_which_heat_is_carried_in_100_nm_grains_cm-1": {"50%": 85, "90%": 239}, "percent_of_heat_by_the_lowest_three_branches_in_100_nm_grains": 77, "lattice_thermal_diffusivity_mm2_per_s": 2.0, "isochoric_heat_capacity_MJ_per_m3_K": 3.53, "heat_carriers": {"median_free_path_nm": 52, "median_speed_km_per_s": 3.7, "median_lifetime_ps": 12, "percent_of_heat_capacity_that_carries_half_the_heat": 0.4}, "frequency_below_which_heat_is_carried_cm-1": {"50%": 67, "90%": 193}, "percent_of_heat_by_frequency_cm-1": {"0 to 50": 29, "50 to 100": 48, "100 to 150": 10, "150 to 200": 3, "200 to 250": 4, "250 to 300": 2, "over 300": 3}, "percent_of_heat_by_branch": {"1": 23, "2": 39, "3": 24, "4": 0, "5": 1, "6": 2, "7 to 42": 11}, "modes_that_carry_the_most_heat": [{"branch": 2, "at": "q = (1/9, 0, 0)", "equivalent_wavevectors": 2, "frequency_cm-1": 26, "speed_km_per_s": 4.1, "lifetime_ps": 100, "percent_of_heat": 3.2}, {"branch": 2, "at": "q = (0, 1/7, 0)", "equivalent_wavevectors": 2, "frequency_cm-1": 32, "speed_km_per_s": 4.1, "lifetime_ps": 72, "percent_of_heat": 3.2}, {"branch": 1, "at": "q = (0, 0, 1/5)", "equivalent_wavevectors": 2, "frequency_cm-1": 32, "speed_km_per_s": 4.0, "lifetime_ps": 76, "percent_of_heat": 3.2}, {"branch": 3, "at": "q = (1/9, 0, 1/5)", "equivalent_wavevectors": 4, "frequency_cm-1": 73, "speed_km_per_s": 7.1, "lifetime_ps": 15, "percent_of_heat": 3.1}, {"branch": 2, "at": "q = (0, 0, 1/5)", "equivalent_wavevectors": 2, "frequency_cm-1": 32, "speed_km_per_s": 4.0, "lifetime_ps": 69, "percent_of_heat": 3.0}, {"branch": 2, "at": "q = (1/9, 1/7, 1/5)", "equivalent_wavevectors": 8, "frequency_cm-1": 52, "speed_km_per_s": 4.0, "lifetime_ps": 24, "percent_of_heat": 3.0}, {"branch": 3, "at": "q = (0, 1/7, 0)", "equivalent_wavevectors": 2, "frequency_cm-1": 57, "speed_km_per_s": 7.0, "lifetime_ps": 22, "percent_of_heat": 2.9}, {"branch": 3, "at": "q = (1/9, 0, 0)", "equivalent_wavevectors": 2, "frequency_cm-1": 45, "speed_km_per_s": 7.2, "lifetime_ps": 29, "percent_of_heat": 2.8}], "heat_capacity_weighted_anharmonic_linewidth_percent_of_frequency": 4.7, "cubic_forces_at_classical_thermal_displacements_percent_of_harmonic": 23, "four_phonon_percent_of_heat_carrying_phonons_scattering": 8, "tunnelling_percent_of_conductivity": 9}, "structure": {"cell": {"a": 5.982, "b": 6.015, "c": 8.522}, "sites": [["Mn", "4e", 0, 0.25, 0.6237], ["Fe", "4a", 0, 0, 0], ["Ga", "4c", 0.25, 0.25, 0.25], ["O", "8h", 0, 0.029, 0.2392], ["O", "8i", 0.2278, 0.25, 0.0155]], "relaxed_in": "r²SCAN+U (U = 1.7 eV on Mn and 2.5 eV on Fe)", "starting_structure": "a calculated one from the Materials Project"}, "ground_state": {"method": "r²SCAN+U", "program": "dft", "energy_above_hull_meV_per_atom": 8, "magnetic_order": "ferrimagnetic"}, "notes_on_the_results": {"notes": ["The conductivity would be 8% higher without four-phonon scattering, and unchanged in the relaxation-time approximation.", "Our own correction for the longest sound waves, which phono3py's mesh samples poorly, gives 16% of the conductivity.", "The grains' walls are taken to scatter every phonon. The conductivity in grains includes 0.67 W/(m K) of tunnelling, which was calculated again with the walls' scattering added to the modes' widths. The values by axis within one grain include tunnelling.", "Tunnelling isn't calculated again for the mean values without four-phonon scattering and with one isotope of each element, but is held at 0.67 W/(m K).", "By the fitted force constants, the lowest optical mode at Γ is 126 cm⁻¹, with 71% of its kinetic energy on Fe and 23% on Ga; and the lowest mode of the waves that double the cell, at q = (1/2, 0, 1/2), is 83 cm⁻¹, moving the atoms mostly along b, with 38% of its kinetic energy on Fe, 24% on O (15% on O2), 21% on Ga and 17% on Mn. A mode can be low because its atoms are heavy, so these shares needn't show which atom is held most loosely.", "At 600 K its phonons are strongly damped. Heat then also shifts their frequencies, which is left out, and can change the value by a third or more.", "A separate calculation of its harmonic spectrum, by frozen waves, found no imaginary mode at its own wavevectors."]}, "run_times": {"this_property": ["Drawing of randomly displaced supercells: 2 s on 4 vCPUs (Intel Xeon).", "r²SCAN+U single point, 61 runs (spin-polarised): from 12 s (42 atoms, 12 k-points) to 60 s (70 atoms, 3×3×3 k-mesh) on 16 vCPUs (AMD EPYC), summing to 26 min.", "r²SCAN+U single point, 42 runs (spin-polarised): from 31 s (56 atoms, 2×2×2 k-mesh) to 2.5 min (70 atoms, 2×2×2 k-mesh) on 4 vCPUs, summing to 50 min.", "r²SCAN+U single point (70 atoms, 9 k-points, spin-polarised): 4 s on one H100 GPU.", "PBEsol+U single point, 2 runs (14 atoms, spin-polarised): 9 s (4×4×4 k-mesh) and 13 s (245 k-points) on 4 vCPUs (Intel Xeon 6975P-C).", "PBEsol+U relaxation (14 atoms, 4×4×4 k-mesh, spin-polarised, 5 steps): 21 s on 4 vCPUs (Intel Xeon Platinum 8488C).", "PBEsol+U single point with band energies, 2 runs (14 atoms, 245 k-points, spin-polarised): 10 s (bands at 4 k-points) and 19 s (bands at 92 k-points) on 4 vCPUs.", "PBEsol+U DFPT permittivity and Born charges with their ground state (14 atoms, 144 k-points, 8×8×8 k-mesh for the field's response in a reduced basis, spin-polarised): 5.9 min on 16 vCPUs (AMD EPYC).", "phono3py and FourPhonon, phonon Boltzmann transport with three-phonon scattering and randomly sampled four-phonon processes, after a fit of force constants to given forces (14 atoms, 630 three-phonon q-points): 4.2 min on 16 vCPUs (AMD EPYC).", "Together these used 13 vCPU-hours and 4 s of an H100."]}}